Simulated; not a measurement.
{"material": "amorphous Si₅₅Al₃₄Mg₁₁ oxide", "family": "silicate glasses and oxynitrides", "design": {"base": "Si", "second": "Al", "second_percent": 34, "third": "Mg", "third_percent": 11, "fourth": null, "fourth_percent": 0, "nitrogen": 0}, "nominal_atomic_percent": {"Al": 12.5, "Mg": 4.04, "O": 63.24, "Si": 20.22}, "method": "One cell of this glass, which learned potentials quenched from the melt and DFT then relaxed. One cell's values scatter about the glass's. Springs kept the hot anions from pairing. So fast a quench leaves more disorder than a real glass has, and the composition may really crystallise or unmix. VASP then calculated the cells in r²SCAN+rVV10 at one k-point, without spin. A cell counts as relaxed if no force is over 0.15 eV/Å. A learned potential proposes how the ions follow a strain or a field, and directions in which it slides are pinned. That can leave one cell's modulus a fifth too high. The moduli are Voigt's averages, an upper bound. Neighbours are counted within 1.32 times the cation's usual distance to its three nearest anions, and their means are over the cations. The mean bond length averages each kind of bond's median. The formation energy is from the elements' crystals and molecules, whose runs had their own cutoff and k-meshes, with no correction. The electrons' responses are plain r²SCAN's. The spectrum is of independent electrons on a finer mesh, with the empty bands raised by HSE06's shift. Tauc's line is fitted where α is 30,000 to 200,000 per cm, and no gap is given where it ends well below the cells' lowest transitions. The index is at 633 nm, from ε∞ in a finite field, with that spectrum's dispersion.", "check_against_measurements": {"summary": "Against measurements on dense films and bulk glasses of oxides and oxynitrides, this method's mean error, and its root-mean-square error in a change, were: density 1% low and 5% (45 cases); Young's modulus 18% low and 21% (29 cases); index 1% high and 3% (34 cases); dielectric constant κ 3% low and 37% (76 cases); Tauc gap 13% low and 23% (31 cases, and 1 with no value). Over amorphous materials of all sorts, they were 1% high and 2% for 50 bond lengths, and 1% high and 13% for 53 coordination numbers. No formation energy or thermal conductivity was compared.", "properties": {"density": {"bar": "met", "least_change_taken_as_resolved": "12%"}, "Young's modulus": {"bar": "missed, with an error in a change of 21% (23% among films), against a bar of 11% and 64% for predicting no change", "least_change_taken_as_resolved": "26%"}, "refractive index": {"bar": "missed, with an error in a change of 4.1% among films, against a bar of 3.5% and 19% for predicting no change", "least_change_taken_as_resolved": "7%"}, "dielectric constant κ": {"bar": "missed, with an error in a change of 37% (45% among films), against a bar of 15% and 90% for predicting no change", "least_change_taken_as_resolved": "57%"}, "Tauc gap": {"bar": "missed, with an error in a change of 23%, against a bar of 9% and 39% for predicting no change", "least_change_taken_as_resolved": "26%"}, "mean bond length": {"bar": "missed, with an error in a change of 2.7% among films, against a bar of 2% and 22% for predicting no change", "least_change_taken_as_resolved": "4%"}, "mean coordination number": {"bar": "missed, with an error in a change of 13% (15% among films), against a bar of 10% and 69% for predicting no change", "least_change_taken_as_resolved": "17%"}}}, "atoms_in_the_cell": {"Al": 12, "Mg": 4, "O": 62, "Si": 20}, "density_g_per_cm3": 2.536, "youngs_modulus_gpa": 87.329, "mean_coordination": 4.111, "mean_bond_length_angstrom": 1.725, "formation_energy_ev_per_atom": -3.036, "bulk_modulus_gpa": 61.81, "shear_modulus_gpa": 34.53, "failures": [], "structure_from_the_learned_potential": {"cubic_cell_side_angstrom": 10.909, "positions_angstrom": {"Al": [[0.177, 6.388, 7.644], [7.039, 2.68, 8.171], [6.962, 0.12, 3.716], [0.528, 0.81, 6.208], [0.119, 3.562, 5.813], [1.316, 2.756, 8.747], [9.602, 2.812, 9.945], [5.385, 8.518, 2.404], [8.284, 5.625, 9.183], [6.084, 6.586, 4.681], [6.331, 2.485, 4.902], [0.149, 1.928, 3.053]], "Mg": [[10.184, 8.203, 9.778], [0.912, 5.506, 10.733], [4.028, 3.39, 10.117], [9.147, 10.791, 8.53]], "O": [[10.837, 9.344, 4.501], [4.461, 10.257, 6.824], [2.666, 4.285, 0.3], [5.979, 10.048, 2.805], [1.035, 4.957, 6.985], [9.642, 2.831, 2.551], [6.218, 6.776, 2.906], [3.354, 6.158, 7.559], [1.542, 2.558, 2.195], [8.317, 6.658, 1.446], [8.47, 4.23, 10.361], [10.29, 1.476, 10.818], [7.188, 5.56, 5.471], [7.241, 6.794, 9.876], [9.724, 6.404, 8.689], [8.56, 10.51, 3.961], [7.573, 4.564, 7.955], [1.992, 10.813, 6.244], [3.906, 1.74, 0.117], [3.274, 4.364, 2.992], [6.233, 8.24, 5.135], [3.809, 8.09, 2.966], [6.274, 4.999, 0.803], [2.842, 3.656, 8.414], [7.25, 1.958, 3.484], [2.625, 8.781, 7.912], [1.812, 6.659, 4.044], [8.8, 8.413, 5.827], [0.166, 3.764, 9.636], [0.159, 1.931, 4.869], [1.68, 0.007, 0.674], [1.332, 6.74, 9.049], [5.884, 1.421, 7.742], [8.475, 9.065, 9.188], [9.615, 8.89, 2.128], [5.268, 3.715, 4.462], [6.05, 3.311, 9.68], [10.23, 10.487, 6.784], [4.292, 6.157, 4.699], [5.359, 8.339, 0.726], [10.773, 10.101, 9.675], [5.952, 0.779, 5.177], [0.54, 4.434, 4.351], [0.222, 7.86, 6.73], [8.554, 1.93, 8.778], [1.069, 5.17, 1.914], [9.544, 4.422, 6.207], [10.262, 6.591, 3.145], [3.106, 4.109, 5.785], [7.42, 2.587, 1.03], [3.088, 8.489, 5.441], [3.751, 7.486, 9.845], [10.771, 0.277, 2.642], [5.828, 9.067, 9.235], [7.33, 2.984, 6.23], [10.645, 7.102, 0.447], [7.657, 4.499, 2.865], [7.017, 7.594, 7.508], [7.121, 10.143, 6.844], [0.564, 2.317, 7.217], [3.737, 10.113, 10.274], [1.743, 1.182, 9.54]], "Si": [[7.978, 4.51, 6.358], [2.996, 9.631, 6.576], [2.205, 3.945, 1.813], [8.092, 2.965, 2.485], [0.495, 0.376, 10.528], [7.151, 8.16, 9.04], [3.173, 7.458, 4.243], [2.65, 4.745, 7.198], [0.656, 5.7, 3.425], [4.653, 8.782, 10.308], [9.934, 10.009, 3.285], [6.962, 3.756, 0.02], [5.799, 0.192, 6.739], [7.118, 5.766, 1.986], [3.913, 4.515, 4.439], [9.761, 7.324, 1.781], [10.289, 9.008, 5.987], [2.786, 7.335, 8.583], [7.287, 8.601, 6.286], [2.971, 0.54, 10.713]]}}, "structure_relaxed_by_dft": {"cubic_cell_side_angstrom": 10.895, "positions_angstrom": {"Al": [[0.177, 6.374, 7.634], [7.035, 2.675, 8.155], [6.961, 0.125, 3.713], [0.522, 0.812, 6.204], [0.125, 3.558, 5.81], [1.321, 2.756, 8.742], [9.596, 2.817, 9.929], [5.392, 8.504, 2.404], [8.271, 5.619, 9.173], [6.069, 6.583, 4.673], [6.328, 2.478, 4.89], [0.147, 1.928, 3.05]], "Mg": [[10.173, 8.199, 9.757], [0.908, 5.502, 10.723], [4.034, 3.392, 10.096], [9.126, 10.779, 8.522]], "O": [[10.827, 9.319, 4.485], [4.454, 10.244, 6.814], [2.657, 4.276, 0.287], [5.998, 10.032, 2.788], [1.039, 4.946, 6.978], [9.637, 2.843, 2.548], [6.204, 6.766, 2.902], [3.362, 6.151, 7.551], [1.541, 2.548, 2.195], [8.296, 6.647, 1.427], [8.46, 4.226, 10.347], [10.278, 1.494, 10.824], [7.176, 5.562, 5.464], [7.216, 6.779, 9.858], [9.708, 6.398, 8.678], [8.552, 10.491, 3.982], [7.565, 4.556, 7.946], [1.977, 10.791, 6.24], [3.907, 1.745, 0.126], [3.276, 4.359, 2.976], [6.221, 8.241, 5.116], [3.813, 8.098, 2.966], [6.254, 4.986, 0.797], [2.85, 3.643, 8.4], [7.25, 1.952, 3.477], [2.626, 8.769, 7.916], [1.8, 6.666, 4.021], [8.791, 8.387, 5.822], [0.172, 3.768, 9.62], [0.155, 1.928, 4.864], [1.678, 0.008, 0.691], [1.333, 6.718, 9.037], [5.869, 1.433, 7.723], [8.461, 9.047, 9.167], [9.582, 8.879, 2.122], [5.272, 3.712, 4.452], [6.046, 3.3, 9.657], [10.211, 10.474, 6.772], [4.28, 6.151, 4.684], [5.375, 8.32, 0.727], [10.75, 10.097, 9.674], [5.953, 0.773, 5.164], [0.554, 4.429, 4.354], [0.228, 7.849, 6.728], [8.553, 1.93, 8.763], [1.063, 5.159, 1.909], [9.539, 4.422, 6.205], [10.228, 6.571, 3.138], [3.11, 4.099, 5.776], [7.412, 2.577, 1.026], [3.081, 8.464, 5.449], [3.744, 7.466, 9.851], [10.736, 0.283, 2.626], [5.806, 9.053, 9.214], [7.327, 2.981, 6.216], [10.631, 7.093, 0.442], [7.637, 4.493, 2.862], [6.993, 7.58, 7.49], [7.115, 10.134, 6.839], [0.572, 2.315, 7.213], [3.725, 10.092, 10.276], [1.742, 1.185, 9.542]], "Si": [[7.969, 4.511, 6.346], [2.988, 9.613, 6.575], [2.201, 3.936, 1.804], [8.083, 2.961, 2.479], [0.492, 0.383, 10.534], [7.13, 8.146, 9.023], [3.165, 7.454, 4.233], [2.655, 4.738, 7.189], [0.647, 5.691, 3.42], [4.648, 8.766, 10.305], [9.915, 9.992, 3.279], [6.953, 3.745, 0.016], [5.79, 0.195, 6.727], [7.098, 5.758, 1.977], [3.912, 4.507, 4.425], [9.737, 7.313, 1.773], [10.278, 8.994, 5.976], [2.788, 7.32, 8.582], [7.277, 8.593, 6.272], [2.969, 0.542, 10.71]]}}, "run_times": ["melt and quench on the learned potential PET-MAD-S 1.6 (with VASP's single points, to correct its pressure), 6 runs (98 to 103 atoms): 3,724 to 5,582 s each on 4 vCPUs (AMD EPYC, Intel Xeon).", "r²SCAN+rVV10 relaxation in VASP, 6 runs (98 to 103 atoms): 219 to 422 s each on 16 vCPUs (AMD EPYC, Intel Xeon).", "r²SCAN response to a field in VASP, 4 runs (98 to 103 atoms): 1,056 to 1,405 s each on 16 vCPUs (AMD EPYC).", "r²SCAN+rVV10 force constants in VASP, 4 runs (98 to 103 atoms): 372 to 753 s each on 16 vCPUs (AMD EPYC, Intel Xeon).", "r²SCAN+rVV10 elastic constants in VASP, 6 runs (98 to 103 atoms): 585 to 1,108 s each on 16 vCPUs (AMD EPYC, Intel Xeon).", "HSE06 levels in VASP, 4 runs (98 to 103 atoms): 135 to 177 s each on 16 vCPUs (AMD EPYC).", "r²SCAN optical spectrum in VASP, 4 runs (98 to 103 atoms): 294 to 522 s each on 16 vCPUs (AMD EPYC, Intel Xeon).", "r²SCAN response to a field in VASP (again, by damped steps, as the Born charges had missed their sum rule) (98 atoms): 873 s on 16 vCPUs (Intel Xeon)."]}